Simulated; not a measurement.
{"formula": "Li2TiSiO5", "space_group": "P4/nmm", "property": "Bader charges", "method": {"name": "r²SCAN, with Bader's analysis of the density", "program": "our DFT code", "known_error": "In our tests on over 100 crystals, our DFT code's and VASP's mean charges of an element differed by 0.01 e in the median, and by about 0.3 e at most, in perchlorates, where our DFT code's match a calculation with all the electrons."}, "notes": ["Sites are numbered by element in the order of the structure's list, and are given only where an element's atoms differ by 0.05 e or more.", "A Bader charge is not an oxidation state: in a salt it's usually smaller, and in an alloy it also counts how the atoms share the space.", "Our own script averages the atoms' charges, and gives any maximum of the density on a bond between two like atoms of a non-metal or metalloid to those atoms.", "The remaining notes are on the crystal's structure and ground state.", "In a wide-gap oxide of Ti, V, Nb, Ta, Mo or W, the gap in r²SCAN is typically 0 to 15% below the measured edge of absorption, by our tests."], "structure": {"origin_choice": 2, "cell": {"a": 6.426, "c": 4.394}, "sites": [["Li", "4d", 0, 0, 0], ["Ti", "2c", 0.25, 0.25, 0.4035], ["Si", "2b", 0.75, 0.25, 0.5], ["O", "2c", 0.25, 0.25, 0.792], ["O", "8i", 0.25, 0.5449, 0.2824]], "relaxed_in": "r²SCAN", "starting_structure": "a calculated one from the Materials Project"}, "values": {"mean_charges_e": {"Li": 0.91, "Ti": 2.3, "Si": 3.32, "O": -1.49}, "charges_of_unlike_sites_e": {"O1": -1.18, "O2": -1.57}, "mean_basin_volumes_Å3": {"Li": 3.1, "Ti": 7.3, "Si": 2.8, "O": 14.9}}, "ground_state": {"method": "r²SCAN", "program": "our DFT code", "energy_above_hull_meV_per_atom": 0, "magnetic_order": "none"}, "run_times": {"this_property": ["Our DFT code, r²SCAN single point with Bader charges (18 atoms, 192 k-points): 17 s on 4 vCPUs (AMD EPYC)."]}}